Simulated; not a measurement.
{"formula": "Y2Ni4SbAs3", "space_group": "P-4m2", "property": "relaxed structure and formation energy", "method": {"name": "r²SCAN", "program": "dft", "known_error": "On compounds other than oxides and halides in our tests, it missed measured formation enthalpies by 0.06 eV per atom and volumes by 1.6% on average. Its competing phases and elements may have used any of our builds. Put on one zero, their energies agreed within 0.13 meV per atom in nine of ten, but about one magnetic run in fifty ended in another state."}, "notes": ["A learned potential took the relaxation's first steps, and DFT finished it. No distortion of lower symmetry was looked for, except any that an order of spins or orbitals brings, so the crystal may be unstable against one.", "The values with spin–orbit coupling rest on a further run, with no atom moved. All the others leave it out.", "The hull is built from a list of measured and predicted phases of these elements, in the same method. Most of those were relaxed by a learned potential and then loosely by DFT, which in a few left the potential's cell as it was.", "In our tests the cohesive energies of 22 transition metals missed by 0.4 eV per atom on average, and a compound carries its elements' errors in proportion.", "The states at the Fermi level are averaged over about 0.1 eV.", "A label such as Ni1 counts that element's sites, in the structure's order.", "Our list of phases has no other structure of this formula, so none was compared."], "structure": {"cell": {"a": 4.139, "c": 9.756}, "sites": [["Y", "2g", 0, 0.5, 0.2288], ["Ni", "1a", 0, 0, 0], ["Ni", "1b", 0.5, 0.5, 0], ["Ni", "2g", 0, 0.5, 0.638], ["Sb", "1c", 0.5, 0.5, 0.5], ["As", "1d", 0, 0, 0.5], ["As", "2g", 0, 0.5, 0.874]], "relaxed_in": "r²SCAN", "before_relaxation": {"source": "a calculated one from the Alexandria database", "space_group": "P-4m2", "cell": {"a": 4.148, "c": 9.947}, "sites": [["Y", "2g", 0, 0.5, 0.228], ["Ni", "1a", 0, 0, 0], ["Ni", "1b", 0.5, 0.5, 0], ["Ni", "2g", 0, 0.5, 0.6409], ["Sb", "1c", 0.5, 0.5, 0.5], ["As", "1d", 0, 0, 0.5], ["As", "2g", 0, 0.5, 0.8738]]}}, "values": {"formation_energy_eV_per_atom": -0.748, "energy_above_hull_meV_per_atom": 126, "cohesive_energy_eV_per_atom": 4.55, "band_gap_eV": 0.0, "states_at_fermi_level_per_eV_per_atom": 0.49, "unenhanced_sommerfeld_coefficient_mJ_per_K2_per_mol_of_atoms": 1.17, "density_g_per_cm3": 7.54, "volume_Å3_per_atom": 16.72, "magnetic_order": "none", "formation_energy_with_spin_orbit_eV_per_atom": -0.746, "band_gap_with_spin_orbit_eV": 0.0, "states_at_fermi_level_with_spin_orbit_per_eV_per_atom": 0.49, "dimensions_of_bonding": 3, "is_polar": false, "nearest_neighbours_Å": {"Ni–As": 2.3, "Ni–Sb": 2.47, "Y–Ni": 3.04}, "neighbours": {"Y": "8 Ni (4 at 3.04 and 4 at 3.20 Å), 6 As (4 at 3.09 and 2 at 3.36 Å) and 2 Sb at 3.36 Å [1 more As at 3.46 Å]", "Ni1 and Ni2": "4 As at 2.41 Å, 4 Ni at 2.93 Å and 4 Y at 3.04 Å [NiAs₄ tetrahedron, angles 105 to 119°]", "Ni3": "3 As (1 at 2.30 and 2 at 2.47 Å), 2 Sb at 2.47 Å and 4 Y at 3.20 Å", "Sb": "4 Ni at 2.47 Å, 4 As at 2.93 Å and 4 Y at 3.36 Å", "As1": "4 Ni at 2.47 Å, 4 Sb at 2.93 Å and 4 Y at 3.36 Å [distorted AsNi₄Sb₄Y₄ cuboctahedron]", "As2": "5 Ni (1 at 2.30 and 4 at 2.41 Å) and 4 Y at 3.09 Å"}, "lowest_mixture_of_other_formulas": [{"formula": "Y6Ni20As13", "space_group": "P-6", "share_of_atoms": 0.557, "formation_energy_eV_per_atom": -0.731, "structure_is_by_analogy": true}, {"formula": "YAs", "space_group": "Fm-3m", "share_of_atoms": 0.229, "formation_energy_eV_per_atom": -1.816, "structure_is_from": "the Materials Project"}, {"formula": "NiSb", "space_group": "P6_3/mmc", "share_of_atoms": 0.2, "formation_energy_eV_per_atom": -0.255, "structure_is_from": "the Materials Project"}, {"formula": "Ni", "share_of_atoms": 0.014}], "energy_above_that_mixture_meV_per_atom": 126}, "notes_on_the_results": {"notes": ["Through its 6 As, Y shares faces with 2 Y, edges with 2 Y, 9 Ni and 2 Sb, and corners with 8 Y (Y–As–Y 128 to 142°), 10 Ni and 4 Sb. Through their 4 As, Ni1 and Ni2 each share edges with 4 Y and 4 Ni, and corners with 8 Y and 8 Ni (Ni–As–Ni 119 to 121°). Through its 3 As, Ni3 shares edges with 5 Y and 2 Sb, and corners with 2 Y, 10 Ni (Ni–As–Ni 107 to 121°) and 4 Sb. Through its 4 As, Sb shares edges with 4 Y, 4 Ni and 4 Sb, and corners with 8 Y, 8 Ni and 4 Sb (Sb–As–Sb 180°).", "The formation energy is relative to hcp Y (ferromagnetic in r²SCAN, unlike the real metal; the moments lower that metal by about 40 meV per Y atom), ferromagnetic fcc Ni, rhombohedral Sb and black As (not its usual form).", "No lower state came from starting with parallel or opposed spins."]}, "run_times": {"relaxation_and_ground_state": ["The learned potential PET-OMat, first guess at the structure, which DFT may not use (10 atoms): 12 s on 4 vCPUs (AMD EPYC).", "r²SCAN single point, 12 runs: from 9 s (10 atoms, 196 k-points, light settings) to 2.2 min (20 atoms, 98 k-points, spin-polarised, light settings) on 4 vCPUs, summing to 6.7 min.", "r²SCAN single point (20 atoms, 128 k-points, spin-polarised, light settings): 37 s on 16 vCPUs (AMD EPYC).", "r²SCAN relaxation (10 atoms, 256 k-points, 5 steps): 11 s on 16 vCPUs (AMD EPYC).", "r²SCAN single point with band energies (10 atoms, 256 k-points, bands at 144 k-points): 11 s on 16 vCPUs (AMD EPYC).", "r²SCAN single point with density of states (10 atoms, 147 k-points, 1,176-point k-mesh for the density of states): 27 s on 4 vCPUs (AMD EPYC).", "r²SCAN+SOC single point with density of states (10 atoms, 147 k-points, 1,176-point k-mesh for the density of states): 35 s on 16 vCPUs (AMD EPYC).", "Together these used 54 vCPU-minutes."]}}